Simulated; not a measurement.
{"formula": "K2TiSeS2", "space_group": "Cmcm", "property": "spin–orbit splittings at the band edges", "method": {"name": "r²SCAN with spin–orbit coupling", "program": "dft", "known_error": "In our tests on 11 semiconductors with no atom heavier than tellurium, r²SCAN's split-off energies were typically 5% under the measured ones (in Carrier and Wei, arXiv:cond-mat/0403409), while its gaps are usually too narrow, and its spin splittings have had only one test against measurement (Sakano et al., arXiv:1205.3005)."}, "notes": ["The bands, and so the gap, were made self-consistent with spin–orbit coupling, with no atom moved.", "The crystal has an inversion, which with time reversal keeps every level twofold, so no band's spins are split.", "Coordinates of k are in the reciprocal axes of the conventional cell.", "The remaining notes are on the crystal's structure and ground state.", "The gap in r²SCAN+rVV10 is typically 20 to 30% too narrow, by our tests."], "structure": {"cell": {"a": 11.48, "b": 8.625, "c": 6.467}, "sites": [["K", "8g", 0.1609, 0.1747, 0.25], ["Ti", "4c", 0, 0.58, 0.25], ["Se", "4c", 0, 0.8517, 0.25], ["S", "8e", 0.3589, 0, 0]], "relaxed_in": "r²SCAN+rVV10", "starting_structure": "a calculated one from the Open Quantum Materials Database"}, "values": {"r²SCAN_gap_without_the_coupling_eV": 1.22, "r²SCAN_gap_with_the_coupling_eV": 1.22, "valence_top_at": "zone-boundary point k = (1, 0, 0)", "conduction_bottom_at": "zone-boundary point k = (1, 0, 0)", "valence_spin_splitting_meV": 0, "valence_spin_splitting_coefficient_α_eV_Å": 0, "conduction_spin_splitting_meV": 0, "conduction_spin_splitting_coefficient_α_eV_Å": 0}, "ground_state": {"method": "r²SCAN+rVV10", "program": "dft", "energy_above_hull_meV_per_atom": 0, "magnetic_order": "none"}, "notes_on_the_results": {"notes": ["Without the coupling, neither edge is a threefold level that lies clear of the other bands, so no split-off energy is given.", "The remaining notes are on the crystal's structure and ground state.", "The crystal's relaxation began in space group C2/c with 12 atoms in the primitive cell, and ended within 0.03 Å of the higher symmetry of space group Cmcm."]}, "run_times": {"this_property": ["r²SCAN single point, 2 runs (12 atoms): 14 s (30 k-points) and 31 s (147 k-points) on 4 vCPUs (Intel Xeon).", "r²SCAN single point with band energies (12 atoms, 30 k-points, bands at 76 k-points): 36 s on 16 vCPUs (Intel Xeon).", "r²SCAN single point with band energies (12 atoms, 30 k-points, bands at 5 k-points): 15 s on 4 vCPUs (Intel Xeon).", "r²SCAN+SOC single point with band energies (12 atoms, 30 k-points, with a search for the band edges over many further k-points): 24 s on 16 vCPUs (Intel Xeon).", "Together these used 20 vCPU-minutes."]}}